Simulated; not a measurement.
{"formula": "Rb3Y2ScS6", "space_group": "C2/m", "property": "band gap", "method": {"name": "HSE06, without phonons or spin–orbit coupling, but for the values that name the coupling", "program": "dft", "known_error": "In our tests on 150 semiconductors to which it gave 1 to 4 eV, HSE06 missed the measured gap by 0.3 eV on average, and was up to about 1 eV too narrow in ionic ones."}, "notes": ["HSE06's band edges were sought on its k-mesh, at points where the ground state's bands lie at or near their edges, and where its own levels pointed to a narrower gap. So a place that symmetry doesn't fix is usually taken from those bands, and is only rough.", "Coordinates of k are in the reciprocal axes of the conventional cell."], "structure": {"cell": {"a": 6.886, "b": 11.926, "c": 7.933, "beta": 106.84}, "sites": [["Rb", "2a", 0, 0, 0], ["Rb", "4g", 0, 0.3309, 0], ["Y", "4h", 0, 0.1665, 0.5], ["Sc", "2d", 0, 0.5, 0.5], ["S", "4i", 0.2428, 0, 0.6914], ["S", "8j", 0.224, 0.3395, 0.6903]], "relaxed_in": "r²SCAN+rVV10", "starting_structure": "a calculated one from the Alexandria database"}, "values": {"band_gap_eV": 3.09, "gap_type": "indirect", "valence_top_at": "Γ", "conduction_bottom_at": "zone-boundary point k = (0, 1, 0)", "least_direct_gap_eV": 3.54, "least_direct_gap_at": "near k = (0.48, 0.35, −0.48)", "band_gap_with_spin_orbit_eV": 3.06}, "ground_state": {"method": "r²SCAN+rVV10", "program": "dft", "energy_above_hull_meV_per_atom": 8, "band_gap_eV": 2.43, "magnetic_order": "none"}, "notes_on_the_results": {"notes": ["The gap with spin–orbit coupling is HSE06's, less the 0.03 eV that the coupling takes from the gap in r²SCAN on this structure."]}, "run_times": {"this_property": ["HSE06 single point with band energies (12 atoms, 30 k-points, bands at 5 k-points): 10 s on 16 vCPUs (AMD EPYC).", "r²SCAN single point (12 atoms, 30 k-points): 18 s on 4 vCPUs (Intel Xeon).", "r²SCAN single point (12 atoms, 160 k-points): 4 s on 16 vCPUs (AMD EPYC).", "r²SCAN single point with band energies (12 atoms, 30 k-points, bands at 76 k-points): 11 s on 16 vCPUs (Intel Xeon).", "r²SCAN single point with band energies, 2 runs (12 atoms, 30 k-points): 13 s (bands at 18 k-points) and 13 s (bands at 27 k-points) on 4 vCPUs (Intel Xeon).", "r²SCAN+SOC single point with band energies (12 atoms, 30 k-points, with a search for the band edges over many further k-points): 23 s on 16 vCPUs (Intel Xeon).", "Together these used 16 vCPU-minutes.", "Of these, the runs added for a study of the band edges with spin–orbit coupling (methods run: r²SCAN, r²SCAN+SOC) used 13 vCPU-minutes.", "A calculation may also rest on runs that weren't added for it."]}}